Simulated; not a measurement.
{"formula": "AlSiP", "space_group": "P3m1", "property": "effective masses", "method": {"name": "r²SCAN without spin–orbit coupling or phonons, as the bare bands' conductivity masses, averaged over each edge's carriers at 300 K", "program": "The DFT code and BoltzTraP2 26.3.1", "known_error": "In our tests against HSE06 with spin–orbit coupling, r²SCAN's mean masses were 8% off for the electrons of 12 semiconductors and 13% off for the holes of nine, which were mostly too light."}, "notes": ["A carrier's mass is the harmonic mean over directions.", "The distance to the next band is the least at one k-point, among the states within 0.1 eV of the edge.", "The remaining notes are on the crystal's structure and ground state.", "The gap in r²SCAN is typically 20 to 30% too narrow, by our tests."], "caution": "Some of these results are doubtful; see the notes after them.", "values": {"electron_mass_mₑ": 0.36, "electron_masses_by_direction_mₑ": {"in the ab plane": 0.37, "along c": 0.34}, "electron_density_of_states_mass_mₑ": 1.1, "effective_density_of_conduction_states_at_300_K_per_cm3": 2.7e+19, "conduction_bottom_at": "M", "distance_to_the_next_conduction_band_eV": 0.44, "hole_mass_mₑ": 0.53, "hole_masses_by_direction_mₑ": {"in the ab plane": 0.37, "along c": 3.9}, "hole_density_of_states_mass_mₑ": 1.3, "effective_density_of_valence_states_at_300_K_per_cm3": 3.8e+19, "valence_top_at": "Γ", "distance_to_the_next_valence_band_eV": 0.0}, "structure": {"cell": {"a": 3.865, "c": 9.527}, "sites": [["Al", "1a", 0, 0, 0], ["Al", "1b", "1/3", "2/3", 0.3331], ["Si", "1a", 0, 0, 0.7401], ["Si", "1c", "2/3", "1/3", 0.6586], ["P", "1b", "1/3", "2/3", 0.0863], ["P", "1c", "2/3", "1/3", 0.4181]], "relaxed_in": "r²SCAN", "starting_structure": "a calculated one from the Alexandria database"}, "ground_state": {"method": "r²SCAN", "program": "dft", "energy_above_hull_meV_per_atom": 58, "magnetic_order": "none"}, "notes_on_the_results": {"notes": ["Two bands meet at the valence top.", "A check of the slopes at some points suggests that the interpolation makes the holes about 10% too heavy."]}, "run_times": {"this_property": ["r²SCAN single point with band energies, 5 runs (6 atoms, 72 k-points): from 7 s (bands at 60 k-points) to 13 s (bands at 320 k-points) on 4 vCPUs (AMD EPYC), summing to 54 s.", "BoltzTraP2, band interpolation and Boltzmann transport (6 atoms, 5 bands, 528 irreducible k-points): 11 s on 4 vCPUs (AMD EPYC).", "Together these used 4.3 vCPU-minutes."]}}